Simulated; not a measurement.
{"formula": "BiCrSbO6", "space_group": "P4_2nm", "property": "band gap and magnetic moments under pressure", "method": {"name": "r²SCAN+U (U = 1 eV on Cr), from cells of slightly less and more volume with the shape and atoms relaxed, at 0 K", "program": "dft", "known_error": "In our tests of r²SCAN on nine mostly stiff crystals without moments, the gap's dE/d ln V was on average 1.0 eV from the measured one and its dE/dP 7 meV per GPa, though a soft crystal's error per GPa can be many times that, and those tests say nothing of a magnet's slopes."}, "notes": ["The slopes leave out spin–orbit coupling, which can change them.", "The remaining notes are on the crystal's structure and ground state.", "A non-collinear magnetic order, of which none was calculated, may be lower.", "In our tests on oxides, the gap in r²SCAN with a U missed measured ones by 0.5 eV on average, and was about as often too wide as too narrow.", "r²SCAN+U can choose the wrong magnetic order, or give one to a crystal that really has none."], "caution": "Some of these results are doubtful; see the notes after them.", "structure": {"cell": {"a": 4.777, "c": 9.63}, "sites": [["Bi", "2a", 0, 0, 0], ["Cr", "2a", 0, 0, 0.3305], ["Sb", "2a", 0, 0, 0.6674], ["O", "4c", 0.1752, 0.1752, 0.5001], ["O", "4c", 0.2032, 0.2032, 0.8174], ["O", "4c", 0.2028, 0.2028, 0.1816]], "relaxed_in": "r²SCAN+U (U = 1 eV on Cr)", "starting_structure": "a calculated one from the Alexandria database"}, "values": {"gap_slope_with_pressure_meV_per_GPa": -1.1, "gap_slope_with_log_volume_eV": 0.2, "least_direct_gap_slope_with_log_volume_eV": 0.38, "log_moment_slope_with_log_volume": 0.32, "hydrostatic_bulk_modulus_GPa": 181}, "ground_state": {"method": "r²SCAN+U", "program": "dft", "energy_above_hull_meV_per_atom": 121, "band_gap_eV": 0.26, "band_gap_with_spin_orbit_eV": 0.26, "magnetic_order": "antiferromagnetic"}, "notes_on_the_results": {"notes": ["With 1% less and more volume (steps of 0.01 in ln V), and the shape and atoms relaxed, in the same magnetic order, the pressure changes by +1.85 and −1.76 GPa, which is a bulk modulus of 181 GPa. Each 1% of volume changes a by 0.40% and c by 0.19%.", "The r²SCAN+U gap changes by −2 meV when squeezed and by +2 meV when stretched, so dE/d ln V is 0.20 eV and dE/dP is −1.1 meV per GPa.", "The least direct gap changes by −4 meV when squeezed and by +4 meV when stretched, so its dE/d ln V is 0.38 eV and its dE/dP is −2.1 meV per GPa.", "The integral of the spin density's size, which is 0.40 μB per atom, changes by −0.32% when squeezed and by +0.33% when stretched, so d ln m/d ln V is 0.32.", "A slope of under 1 eV in the volume is within the method's error, so even its sign is unsure.", "The remaining notes are on the crystal's structure and ground state.", "The ground state's band edges weren't searched for again with spin–orbit coupling, so its gap with that may be too wide."]}, "run_times": {"this_property": ["r²SCAN+U relaxation in a fixed cell, 7 runs (36 atoms, 90 k-points, spin-polarised): from 75 s (2 steps) to 2.9 min (5 steps) on 16 vCPUs (AMD EPYC), summing to 14 min.", "r²SCAN+U single point with band energies, 3 runs (36 atoms, 90 k-points, bands at 91 k-points, spin-polarised): 1.9 to 2.5 min each on 16 vCPUs (AMD EPYC), summing to 6.6 min.", "Together these used 5.5 vCPU-hours."]}}